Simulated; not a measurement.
{"formula": "YbAg2", "space_group": "Imma", "property": "electric field gradients and quadrupole couplings", "method": {"name": "r²SCAN", "program": "dft", "known_error": "In our tests on 74 crystals, 83 quadrupole couplings of various elements lay typically 10% from the measured ones, and within 25% four times in five, though small ones can be far off."}, "notes": ["The gradients are for atoms at rest. Vzz is the tensor's principal value of largest size.", "Spin–orbit coupling is left out, which can move the gradients at and beside Yb. In our tests it moved some heavy elements' by next to nothing, and Bi's in Bi₂Se₃ by over half.", "The remaining notes are on the crystal's structure and ground state.", "r²SCAN binds trivalent Yb too weakly, by about 0.6 eV for each Yb atom beyond its usual error, and divalent YbCl₂ by 0.4, in our tests against measurement. It also puts Yb's filled 4f levels too high, which narrows the gap of a compound of divalent Yb or closes it."], "caution": "The crystal's structure or ground state is in some doubt; see the notes after the results.", "values": {"sites": {"Yb": {"Vzz_1e21_V_per_m2": null}, "Ag": {"Vzz_1e21_V_per_m2": 5.88, "asymmetry": 0.34, "Vzz_axis": "at 82° to its shortest bond (to Ag)"}}}, "structure": {"cell": {"a": 4.641, "b": 7.084, "c": 8.127}, "sites": [["Yb", "4e", 0, 0.25, 0.0441], ["Ag", "8h", 0, 0.0463, 0.6625]], "relaxed_in": "r²SCAN", "starting_structure": "a calculated one from the Materials Project"}, "ground_state": {"method": "r²SCAN", "program": "dft", "energy_above_hull_meV_per_atom": 0, "magnetic_order": "none"}, "notes_on_the_results": {"notes": ["In 10²¹ V/m², Vzz comes out as −2.04 (asymmetry 0.23) at Yb. That isn't given as a value, since the f shell may be partly filled, and this calculation can't be relied on for which of its orbitals are filled.", "By Löwdin's projections, Ag's d orbitals hold 9.81 electrons, and dxy + dx²−y² − (dxz + dyz)/2 − dz² is −0.01, with z along the axis of Vzz. These counts move charge from anions to cations, so they compare only between sites with like neighbours, and to about 0.03 electron. A positive imbalance makes Vzz more positive, but uneven p orbitals, which aren't counted, often outweigh it.", "The remaining notes are on the crystal's structure and ground state.", "Only estimates put some other structures of this formula higher, so one may still be lower. They rest partly on a stored DFT result in the DFT code's r²SCAN+D4, shifted by a fit to the scale of the DFT code's r²SCAN, and partly on a structure that a learned potential relaxed, and DFT didn't.", "Spin–orbit coupling takes the ground state's density of states at the Fermi level from 0.57 to 1.26 per eV per atom. So large a change may come from a sharp peak, and is then unreliable."]}, "run_times": {"this_property": ["r²SCAN single point with electric field gradients (6 atoms, 3,000 k-points): 34 s on 16 vCPUs (AMD EPYC).", "r²SCAN single point with electric field gradients (6 atoms, 1,440 k-points): 46 s on 4 vCPUs (AMD EPYC).", "r²SCAN single point (6 atoms, 648 k-points): 34 s on 4 vCPUs (AMD EPYC).", "Together these used 14 vCPU-minutes."]}}